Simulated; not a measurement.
{"formula": "LiPb2RhO6", "space_group": "P2_1/c", "property": "electric field gradients and quadrupole couplings", "method": {"name": "r²SCAN", "program": "dft", "known_error": "In our tests on 74 crystals, 83 quadrupole couplings of various elements lay typically 10% from the measured ones, and within 25% four times in five, though small ones can be far off."}, "notes": ["The gradients are for atoms at rest. Vzz is the tensor's principal value of largest size. A coupling is the size of eQVzz/h, for the isotope's tabulated quadrupole moment Q (Stone, IAEA, INDC(NDS)-0833, 2021). A site's number counts its element's sites in the structure's order.", "Spin–orbit coupling is left out, which can move the gradients at and beside Pb. In our tests it moved some heavy elements' by next to nothing, and Bi's in Bi₂Se₃ by over half.", "We haven't compared a gradient at Pb with measurement, so the known error doesn't cover it."], "caution": "Some of these results are doubtful; see the notes after them.", "values": {"sites": {"Li": {"Vzz_1e21_V_per_m2": 0.186, "asymmetry": 0.17, "Vzz_axis": "at 87° to its shortest bond (to O)", "isotope": "7Li", "quadrupole_coupling_size_MHz": 0.179, "highest_NQR_line_MHz": 0.09}, "Pb": {"Vzz_1e21_V_per_m2": 16.2, "asymmetry": 0.89}, "Rh": {"Vzz_1e21_V_per_m2": -2.62, "asymmetry": 0.93}, "O1": {"Vzz_1e21_V_per_m2": 4.29, "asymmetry": 1.0, "isotope": "17O", "quadrupole_coupling_size_MHz": 2.66, "highest_NQR_line_MHz": 0.703}, "O2": {"Vzz_1e21_V_per_m2": -6.91, "asymmetry": 0.58, "isotope": "17O", "quadrupole_coupling_size_MHz": 4.28, "highest_NQR_line_MHz": 1.21}, "O3": {"Vzz_1e21_V_per_m2": -8.31, "asymmetry": 0.45, "isotope": "17O", "quadrupole_coupling_size_MHz": 5.15, "highest_NQR_line_MHz": 1.49}}}, "structure": {"cell": {"a": 5.302, "b": 5.431, "c": 9.526, "beta": 121.42}, "sites": [["Li", "2a", 0, 0, 0], ["Pb", "4e", 0.2071, 0.0547, 0.7404], ["Rh", "2d", 0.5, 0, 0.5], ["O", "4e", 0.1457, 0.2028, 0.4348], ["O", "4e", 0.225, 0.7151, 0.42], ["O", "4e", 0.4076, 0.0695, 0.272]], "relaxed_in": "r²SCAN", "starting_structure": "a calculated one from the Alexandria database"}, "ground_state": {"method": "r²SCAN", "program": "dft", "energy_above_hull_meV_per_atom": 28, "magnetic_order": "none"}, "notes_on_the_results": {"notes": ["Where the asymmetry is near 1, Vzz's sign and axis say little.", "The remaining notes are on the crystal's structure and ground state.", "In r²SCAN, a gap as narrow as this crystal's is often half the real one, or less."]}, "run_times": {"this_property": ["r²SCAN single point with electric field gradients, 2 runs (20 atoms): 26 s (360 k-points) and 41 s (768 k-points) on 16 vCPUs (Intel Xeon)."]}}